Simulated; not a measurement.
{"formula": "La2CuZnSi2", "space_group": "P-6m2", "property": "magnetic moments under pressure", "method": {"name": "r²SCAN, from cells of slightly less and more volume with the shape and atoms relaxed, at 0 K", "program": "dft", "known_error": "In our tests of r²SCAN on three strongly magnetic metals, the net moment's fall with pressure was within 12% of the measured one in two of them, but three times too small in YFe₂, and in 29 crystals whose d ln m/d ln V was 1 or more, another meta-GGA found no magnetic order in half, and typically differed by a factor of two in the rest."}, "caution": "The crystal's structure or ground state is in some doubt; see the notes after the results.", "values": {"log_moment_slope_with_log_volume": -2.9, "hydrostatic_bulk_modulus_GPa": 82.0}, "structure": {"cell": {"a": 4.198, "c": 8.681}, "sites": [["La", "2g", 0, 0, 0.2401], ["Cu", "1c", "1/3", "2/3", 0], ["Zn", "1f", "2/3", "1/3", 0.5], ["Si", "1d", "1/3", "2/3", 0.5], ["Si", "1e", "2/3", "1/3", 0]], "relaxed_in": "r²SCAN", "starting_structure": "a calculated one from the Open Quantum Materials Database"}, "ground_state": {"method": "r²SCAN", "program": "dft", "energy_above_hull_meV_per_atom": 6, "magnetic_order": "ferromagnetic", "kind_of_order_is_decided_in_this_method": false}, "notes_on_the_results": {"notes": ["With 2% less and more volume (steps of 0.02 in ln V), and the shape and atoms relaxed, in the same magnetic order, the pressure changes by +1.71 and −1.57 GPa, which is a bulk modulus of 82.0 GPa. Each 1% of volume changes a by 0.28% and c by 0.44%.", "The integral of the spin density's size, which is 0.09 μB per atom, changes by +6.17% when squeezed and by −5.42% when stretched, so d ln m/d ln V is −2.90. The net moment changes by +0.032 and −0.028 μB per formula unit.", "The remaining notes are on the crystal's structure and ground state.", "The magnetic order is undecided, since the lowest states are too close to rank with confidence. DFT often gives a metal weak moments that the real one lacks, so this one's may not be real."]}, "run_times": {"this_property": ["r²SCAN relaxation in a fixed cell, 7 runs (6 atoms, 864 k-points, spin-polarised): from 20 s (1 step) to 24 s (2 steps) on 16 vCPUs (AMD EPYC), summing to 2.6 min."]}}